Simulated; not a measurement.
{"formula": "C20H14N2", "space_group": "P2_1", "property": "relaxed structure and formation energy", "method": {"name": "r²SCAN+rVV10", "program": "dft", "known_error": "On molecular and organic crystals with hydrogen in our tests, none with a Hubbard U, it put 14 formation energies 0.1 eV per atom below their measured enthalpies, and made volumes 5% too small, on average. Its competing phases and elements may have used any of our builds. Put on one zero, their energies agreed within 0.13 meV per atom in nine of ten, but about one magnetic run in fifty ended in another state."}, "notes": ["The hull is built from a list of measured and predicted phases of these elements, in the same method. Most of those were relaxed by a learned potential and then loosely by DFT, which in a few left the potential's cell as it was.", "The formation energy leaves out zero-point energy, which matters with so much hydrogen.", "The cohesive energy is relative to free atoms, and not to free molecules.", "An organic compound can lie far above the hull and still keep, since its bonds change only over high barriers.", "The groups are judged by their atoms' distances, and leave out bonds to metals.", "A label such as C1 counts that element's sites, in the structure's order.", "The formation energy is relative to graphite, H₂ molecules and N₂ molecules.", "Our list of phases has no other structure of this formula, so none was compared.", "In a crystal of molecules, the gap in r²SCAN+rVV10 was typically 35 to 45% narrower than by G₀W₀ in our tests."], "values": {"formation_energy_eV_per_atom": 0.043, "energy_above_hull_meV_per_atom": 195, "cohesive_energy_eV_per_atom": 5.42, "band_gap_eV": 2.8, "gap_is_direct": false, "least_direct_gap_eV": 2.81, "density_g_per_cm3": 1.37, "volume_Å3_per_atom": 9.51, "magnetic_order": "none", "covalent_groups_of_non_metals_per_formula_unit": {"C20H14N2": 1}, "dimensions_of_bonding": 0, "is_polar": true, "nearest_neighbours_Å": {"C–H": 1.08, "C–N": 1.33, "C–C": 1.37}, "neighbours": {"C1, C3, C4, C5, C6, C7, C10, C11, C13, C16, C17 and C20": "1 H at 1.08 to 1.09 Å and 2 C at 1.37 to 1.41 Å (C–C–C 118 to 122°)", "C2, C8, C9 and C12": "3 C at 1.38 to 1.48 Å", "C14 and C19": "1 N at 1.34 Å and 2 C at 1.40 to 1.48 Å", "C15 and C18": "1 H at 1.09 Å, 1 N at 1.33 Å and 1 C at 1.39 Å (N–C–C 123 to 124°)", "H1, H2, H3, H4, H5, H6, H7, H8, H9, H10, H11, H12, H13 and H14": "1 C at 1.08 to 1.09 Å", "N1 and N2": "2 C at 1.33 to 1.34 Å (118° apart)"}, "lowest_mixture_of_other_formulas": [{"formula": "C", "share_of_atoms": 0.5}, {"formula": "CH4", "space_group": "I-43m", "share_of_atoms": 0.278, "formation_energy_eV_per_atom": -0.258, "structure_is_from": "the Materials Project"}, {"formula": "NH3", "space_group": "P2_13", "share_of_atoms": 0.222, "formation_energy_eV_per_atom": -0.365, "structure_is_from": "the Materials Project"}], "energy_above_that_mixture_meV_per_atom": 195}, "structure": {"cell": {"a": 7.444, "b": 12.154, "c": 7.848, "beta": 105.46}, "sites": [["C", "2a", -0.005, 0, 0.2971], ["C", "2a", 0.0136, 0.0809, 0.583], ["C", "2a", 0.0229, 0.1652, 0.8639], ["C", "2a", 0.0572, 0.6566, 0.3145], ["C", "2a", 0.0729, 0.5715, 0.6001], ["C", "2a", 0.1647, 0.092, 0.9472], ["C", "2a", 0.1584, 0.9403, 0.3722], ["C", "2a", 0.17, 0.0123, 0.6643], ["C", "2a", 0.2335, 0.0136, 0.8535], ["C", "2a", 0.2312, 0.2868, 0.2943], ["C", "2a", 0.2397, 0.3966, 0.2476], ["C", "2a", 0.2486, 0.9471, 0.5504], ["C", "2a", 0.3182, 0.8158, 0.914], ["C", "2a", 0.3512, 0.9266, 0.96], ["C", "2a", 0.3945, 0.2359, 0.3884], ["C", "2a", 0.41, 0.4503, 0.2959], ["C", "2a", 0.4231, 0.7353, 0.0206], ["C", "2a", 0.4269, 0.3793, 0.7871], ["C", "2a", 0.4326, 0.8922, 0.6103], ["C", "2a", 0.4467, 0.2678, 0.8257], ["H", "2a", 0.0286, 0.7252, 0.0582], ["H", "2a", 0.0743, 0.4911, 0.8425], ["H", "2a", 0.1018, 0.241, 0.2599], ["H", "2a", 0.1154, 0.4401, 0.1756], ["H", "2a", 0.1763, 0.7065, 0.3812], ["H", "2a", 0.1965, 0.6207, 0.6554], ["H", "2a", 0.2192, 0.0926, 0.0896], ["H", "2a", 0.2204, 0.89, 0.2889], ["H", "2a", 0.2134, 0.7943, 0.7939], ["H", "2a", 0.3281, 0.4069, 0.6665], ["H", "2a", 0.3612, 0.2086, 0.737], ["H", "2a", 0.3935, 0.1498, 0.4263], ["H", "2a", 0.4052, 0.649, 0.9834], ["H", "2a", 0.4214, 0.5361, 0.2626], ["N", "2a", 0.4412, 0.7868, 0.5632], ["N", "2a", 0.4773, 0.9579, 0.1087]], "relaxed_in": "r²SCAN+rVV10", "before_relaxation": {"source": "a measured one from the Crystallography Open Database", "space_group": "P2_1", "cell": {"a": 7.566, "b": 12.304, "c": 7.959, "beta": 105.51}, "sites": [["C", "2a", 0.0034, 0, 0.3018], ["C", "2a", 0.0192, 0.0786, 0.5836], ["C", "2a", 0.0254, 0.1615, 0.8588], ["C", "2a", 0.0503, 0.654, 0.3156], ["C", "2a", 0.0628, 0.5704, 0.5977], ["C", "2a", 0.1632, 0.0881, 0.9427], ["C", "2a", 0.1625, 0.9398, 0.3769], ["C", "2a", 0.1708, 0.0099, 0.6641], ["C", "2a", 0.2316, 0.011, 0.8513], ["C", "2a", 0.24, 0.286, 0.2983], ["C", "2a", 0.2473, 0.3944, 0.2534], ["C", "2a", 0.2486, 0.9449, 0.5519], ["C", "2a", 0.3126, 0.8165, 0.9162], ["C", "2a", 0.3488, 0.9248, 0.9574], ["C", "2a", 0.4, 0.2354, 0.387], ["C", "2a", 0.4144, 0.4468, 0.2989], ["C", "2a", 0.4155, 0.7381, 0.0211], ["C", "2a", 0.4269, 0.3779, 0.7955], ["C", "2a", 0.4303, 0.89, 0.6124], ["C", "2a", 0.4523, 0.269, 0.8314], ["H", "2a", 0.0146, 0.7163, 0.0757], ["H", "2a", 0.0578, 0.4916, 0.8183], ["H", "2a", 0.127, 0.2474, 0.2686], ["H", "2a", 0.1394, 0.4319, 0.1924], ["H", "2a", 0.1504, 0.6995, 0.3705], ["H", "2a", 0.1655, 0.6146, 0.6503], ["H", "2a", 0.2104, 0.0917, 0.0658], ["H", "2a", 0.2121, 0.8943, 0.3044], ["H", "2a", 0.2175, 0.7965, 0.8164], ["H", "2a", 0.3373, 0.3988, 0.6923], ["H", "2a", 0.3804, 0.2162, 0.7561], ["H", "2a", 0.3942, 0.161, 0.4172], ["H", "2a", 0.3957, 0.6633, 0.9922], ["H", "2a", 0.4231, 0.5211, 0.2698], ["N", "2a", 0.4367, 0.7851, 0.5669], ["N", "2a", 0.4777, 0.9568, 0.1012]]}}, "measured": ["Measured at 140 K: a = 7.566 Å, b = 12.304 Å, c = 7.959 Å and β = 105.51° (Shen et al., Chemical science, 2014; COD 1514286). The relaxed volume is 4.1% smaller. In the measured cell, the relaxed fractional coordinates put every atom but H within 0.08 Å of its measured place, and every H within 0.24 Å. A measured place of H is often rough, above all where it was found with X-rays, which hardly see H and put it too near the atom that it is bonded to."], "notes_on_the_results": {"notes": ["DFT reaches this structure both by itself and after a learned potential has taken the relaxation's first steps. No distortion of lower symmetry was looked for, except any that an order of spins or orbitals brings, so the crystal may be unstable against one.", "The strongest bonds, judged by their lengths, form separate C₂₀H₁₄N₂ groups, and the shortest contact between those is H–N at 2.32 Å. Between atoms other than H it is C–C at 3.31 Å.", "No moments survive from a start with parallel spins.", "The band gap is indirect, from a point near k = (0.33, 0, −0.05) to a point near k = (0.44, 0, −0.26). At their nearest, the two edges' k-points lie 0.18 Å⁻¹ apart. The least direct gap lies at a point near k = (0.41, 0, −0.15). Here k is in the reciprocal axes of the conventional cell."]}, "run_times": {"relaxation_and_ground_state": ["The learned potential PET-MAD, first guess at the structure, which DFT may not use (72 atoms): 47 s on 4 vCPUs (AMD EPYC).", "r²SCAN+rVV10 single point, 2 runs (72 atoms, 12 k-points, spin-polarised): 11 to 27 s each on 16 vCPUs.", "r²SCAN+rVV10 relaxation, 3 runs (72 atoms): from 27 s (12 k-points, 12 steps) to 48 s (63 k-points, 2 steps) on 16 vCPUs, summing to 2.0 min.", "r²SCAN+rVV10 single point with band energies, 3 runs (72 atoms, 12 k-points): from 22 s (bands at 10 k-points) to 30 s (bands at 24 k-points) on 16 vCPUs, summing to 75 s.", "Together these used 66 vCPU-minutes."]}}